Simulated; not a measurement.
{"formula": "Cu2CdSnTe4", "space_group": "I-42m", "property": "electric field gradients and quadrupole couplings", "method": {"name": "r²SCAN+rVV10", "program": "dft", "known_error": "In our tests on 74 crystals, 83 quadrupole couplings of various elements lay typically 10% from the measured ones, and within 25% four times in five, though small ones can be far off."}, "notes": ["The gradients are for atoms at rest. Vzz is the tensor's principal value of largest size. A coupling is the size of eQVzz/h, for the isotope's tabulated quadrupole moment Q (Stone, IAEA, INDC(NDS)-0833, 2021).", "Spin–orbit coupling is left out, which can move the gradients at and beside Sn and Te. In our tests it moved some heavy elements' by next to nothing, and Bi's in Bi₂Se₃ by over half.", "The remaining notes are on the crystal's structure and ground state.", "r²SCAN+rVV10 puts Cu's and Ag's filled d levels too high, so such a compound's gap is typically 0.6 to 1.1 eV too narrow, and can close.", "With spin–orbit coupling a gap in r²SCAN+rVV10 is usually too narrow, so it needn't be nearer the real one than the gap without."], "values": {"sites": {"Cu": {"Vzz_1e21_V_per_m2": -0.43, "asymmetry": 0.0, "Vzz_axis": "along c", "isotope": "63Cu", "quadrupole_coupling_size_MHz": 2.3, "highest_NQR_line_MHz": 1.15}, "Cd": {"Vzz_1e21_V_per_m2": -0.72, "asymmetry": 0.0}, "Sn": {"Vzz_1e21_V_per_m2": -1.04, "asymmetry": 0.0}, "Te": {"Vzz_1e21_V_per_m2": 37.8, "asymmetry": 0.34}}}, "structure": {"cell": {"a": 6.218, "c": 12.3}, "sites": [["Cu", "4d", 0, 0.5, 0.25], ["Cd", "2a", 0, 0, 0], ["Sn", "2b", 0, 0, 0.5], ["Te", "8i", 0.2479, 0.2479, 0.358]], "relaxed_in": "r²SCAN+rVV10", "starting_structure": "a calculated one from the Materials Project"}, "ground_state": {"method": "r²SCAN+rVV10", "program": "dft", "energy_above_hull_meV_per_atom": 12, "magnetic_order": "none"}, "notes_on_the_results": {"notes": ["By Löwdin's projections, Cu's d orbitals hold 9.83 electrons, and dxy + dx²−y² − (dxz + dyz)/2 − dz² is −0.03, with z along the axis of Vzz. These counts move charge from anions to cations, so they compare only between sites with like neighbours, and to about 0.03 electron. A positive imbalance makes Vzz more positive, but uneven p orbitals, which aren't counted, often outweigh it."]}, "run_times": {"this_property": ["r²SCAN+rVV10 single point with electric field gradients (8 atoms, 144 k-points): 17 s on 4 vCPUs (AMD EPYC).", "r²SCAN+rVV10 single point (8 atoms, 144 k-points): 27 s on 4 vCPUs (AMD EPYC).", "Together these used 2.9 vCPU-minutes."]}}